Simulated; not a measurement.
{"formula": "SnS2", "space_group": "P-3m1", "property": "the electronic and static permittivities, Born charges and optical vibrations at Γ", "method": {"name": "the dielectric response, starting from the crystal as relaxed in r²SCAN+D4", "program": "our DFT code", "run_in": "r²SCAN+D4", "as_run": ["Our DFT code calculated the response to a field by perturbation theory in r²SCAN, and the vibrations at Γ from displacements in r²SCAN+D4, for the relaxed crystal."], "by_quantity": ["birefringence: r²SCAN, of the electrons alone, at long wavelengths; in size", "electronic permittivity: r²SCAN", "refractive index: r²SCAN, of the electrons alone, at long wavelengths"], "in_general": "Perturbation theory gives the electronic permittivity and, except in most magnets, the Born charges. Where it can't take the ground state's functional, another stands in. Harmonic vibrations give the ions' part. Against measurements, r²SCAN's electronic permittivity was typically 5% off (HSE06's 2%), at worst 31% high or 66% low, and the top frequency 3%. Across 120 crystals, r²SCAN's static permittivity was typically 4% off below 20, and 21% above. Our DFT code gives the electrons' response and force constants. A repeat uses VASP. Our own scripts take slopes where runs give only forces or Berry phases, impose symmetry and sum rules, find the modes, and apply Gonze and Lee's formulas."}, "notes": ["Our DFT code calculated the response to a field by perturbation theory in r²SCAN, and the vibrations at Γ from displacements in r²SCAN+D4, for the relaxed crystal."], "values": {"electronic_permittivity": "6.61 (in r²SCAN)", "static_permittivity": 13.0, "refractive_index": "2.571 (in r²SCAN)", "birefringence": "0.486 (in r²SCAN)", "lowest_optical_vibration_at_Γ_in_cm⁻¹": 208, "highest_vibration_at_Γ_without_the_longitudinal_shift_in_cm⁻¹": 345, "highest_vibration_at_Γ_with_the_longitudinal_shift_in_cm⁻¹": 359}, "structure": {"cell": {"a": 3.663, "c": 6.008}, "sites": [["Sn", "1a", 0, 0, 0], ["S", "2d", "1/3", "2/3", 0.2434]], "relaxed_in": "r²SCAN+D4", "starting_structure": "a measured one from the Crystallography Open Database"}, "notes_on_the_results": {"notes": ["Electronic permittivity ε∞, with the ions held: 7.41 in the plane of a and b and 5.00 along c, with a mean of 6.61. Well below the gap and above the vibrations, the mean gives a refractive index of 2.571, and the birefringence is 0.486, with the lower index for a field along c.", "Born charges in e, as means over directions: Sn +3.84 (principal values +1.75, +4.89 and +4.89), S −1.92 (principal values −2.45, −2.45 and −0.87).", "Static permittivity, with the ions free and the cell held: 16.7 in the plane of a and b and 5.44 along c, with a mean of 13.0. Of the 6.37 that the ions add to the mean, 6.22 comes from the vibration at 208 cm⁻¹ (kinetic energy 65% S and 35% Sn). The polar vibrations' mean frequency, weighted by what each adds and taken over inverse squares, is 210 cm⁻¹.", "Optical vibrations at Γ, without the longitudinal shift, in cm⁻¹: 208* (×2), 209 (×2), 318, 345*. Those marked * are infrared-active. The lowest one's kinetic energy is 65% S and 35% Sn, and the highest one's 65% S and 35% Sn. With the field that a long polar wave brings, the highest frequency in any direction is 359 cm⁻¹."]}, "run_times": {"this_calculation": ["Our DFT code, r²SCAN+D4 finite-difference Γ-point phonons with their ground state (3 atoms, 243 k-points): 54 s on 4 vCPUs (Intel Xeon).", "Our DFT code, r²SCAN DFPT permittivity and Born charges with their ground state (3 atoms, 243 k-points, 400-point k-mesh for the field's response in a reduced basis): 62 s on 4 vCPUs (Intel Xeon).", "Together these used 7.7 vCPU-minutes."]}}